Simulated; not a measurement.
{"formula": "Ba3YFe2O9", "space_group": "P3m1", "property": "refractive index and optical absorption", "method": {"name": "r²SCAN+U by independent particles, moved to HSE06's gap, without excitons, local fields, phonons or spin–orbit coupling", "program": "dft", "known_error": "We have no test on magnets, and in our tests on 54 other crystals with direct gaps over 1.2 eV, it missed the refractive index measured below the gap by 3% on average."}, "notes": ["HSE06 can hold up moments and open a false gap in a compound that is really a metal, as many with one d electron or a mixed valence are.", "The onsets share the error of HSE06's gap. In our tests on 44 magnetic insulators of 3d metals, HSE06 missed the measured gap, mostly an edge of absorption, by 0.7 eV on average, and was usually too wide.", "The remaining notes are on the crystal's structure and ground state.", "In our tests on oxides, the gap in r²SCAN with a U missed measured ones by 0.5 eV on average, and was about as often too wide as too narrow.", "r²SCAN+U can choose the wrong magnetic order, or give one to a crystal that really has none."], "caution": "Some of these results are doubtful; see the notes after them.", "values": {"refractive_index_at_long_wavelengths": 2.64, "electronic_permittivity": 6.99, "refractive_index_at_589_nm": 2.2, "refractive_index_at_589_nm_by_polarisation": {"across c": 2.17, "along c": 2.26}, "birefringence_at_long_wavelengths": 0.068, "birefringence_at_589_nm": 0.094, "abbe_number": null, "onset_of_direct_absorption_at_1_per_μm_eV": 1.38, "onset_above_band_gap_eV": 0.05, "onset_of_direct_absorption_at_10_per_μm_eV": 1.38, "direct_absorption_at_589_nm_per_μm": 0.0053, "efficiency_of_an_ideal_solar_cell_0.5_μm_thick_by_direct_absorption_percent": 24.2}, "structure": {"cell": {"a": 5.823, "c": 14.363}, "sites": [["Ba", "1a", 0, 0, 0], ["Ba", "1a", 0, 0, 0.4993], ["Ba", "1b", "1/3", "2/3", 0.1521], ["Ba", "1b", "1/3", "2/3", 0.8541], ["Ba", "1c", "2/3", "1/3", 0.3392], ["Ba", "1c", "2/3", "1/3", 0.6631], ["Y", "1a", 0, 0, 0.2484], ["Y", "1a", 0, 0, 0.7503], ["Fe", "1b", "1/3", "2/3", 0.4088], ["Fe", "1b", "1/3", "2/3", 0.5896], ["Fe", "1c", "2/3", "1/3", 0.0915], ["Fe", "1c", "2/3", "1/3", 0.9061], ["O", "3d", 0.1799, 0.8201, 0.3427], ["O", "3d", 0.1803, 0.8197, 0.6552], ["O", "3d", 0.4757, 0.5243, 0.4979], ["O", "3d", 0.52, 0.48, 0.0117], ["O", "3d", 0.8195, 0.1805, 0.1662], ["O", "3d", 0.8279, 0.1721, 0.8368]], "relaxed_in": "r²SCAN+U (U = 2.5 eV on Fe)", "starting_structure": "a guess, made by putting other elements into another crystal's structure, and relaxing or resizing it with learned potentials"}, "ground_state": {"method": "r²SCAN+U", "program": "dft", "energy_above_hull_meV_per_atom": 8, "magnetic_order": "ferrimagnetic", "kind_of_order_is_decided_in_this_method": false}, "notes_on_the_results": {"notes": ["Every transition is moved up by 0.80 eV, which makes the least direct gap 1.38 eV, as in HSE06. The band gap in HSE06 is 1.33 eV, and without phonons nothing is absorbed between the two.", "The transition across r²SCAN+U's least direct gap, at K, is weak: its Kane energy 2|p|²/m is 0.07 eV, as a mean over polarisations (0.11 across c and 0.00 along c). No transition at that point up to 3.0 eV higher has a mean Kane energy of 1 eV. But absorption is strong just above that gap, so the transition across the least direct gap doesn't describe the edge.", "Up to 8 eV, the mean ε₂, smoothed, has peaks of 8.0 at 1.7 eV, 5.9 at 3.2 eV and 5.3 at 4.9 eV.", "Light of 589 nm lies above the direct gap, so the index there is the real part of a complex one, which we haven't tested and which can change fast with the wavelength. The mean index rises by 1.4197 from 656 to 486 nm, for an Abbe number of 0.9, which doesn't count, since the crystal absorbs at or near those wavelengths.", "Sunlight (AM1.5G) offers 35.2 mA/cm² above the band gap of 1.33 eV, of which a film 500 nm thick on a mirror, with no reflection at its front, absorbs 25.6. With only the radiative loss of a perfect absorber with that gap, a film's efficiency would be 24.2%. That is as uncertain as the absorption near the edge.", "The shift exceeds the gap that it corrects, so the strength of the absorption near the edge is uncertain. Where that absorption is strong, the index is uncertain too, even at long wavelengths. In a magnet one shift for all transitions is crude, and those within an ion's own shell, which colour many such crystals, are missing.", "The remaining notes are on the crystal's structure and ground state.", "The crystal's relaxation began in space group P6_3/mmc with 30 atoms in the primitive cell, and didn't keep that symmetry.", "Another structure of this formula, one built by analogy with a form of Ba₃YRu₂O₉, in space group Cmc2_1, lies 6 meV per atom below the crystal.", "The magnetic order is undecided, since the states that were compared may fill their orbitals differently.", "Against the structure on which the magnetic orders were first compared, the lowest one's relaxation shifts atoms by up to 0.15 Å."]}, "run_times": {"this_property": ["HSE06 single point with band energies (30 atoms, 36 k-points, bands at 4 k-points, spin-polarised): 2.1 min on 32 vCPUs (AMD EPYC).", "r²SCAN+U single point with independent-particle optics, 2 runs (30 atoms, 144 k-points, spin-polarised): 3.1 min (1 k-point for the optics, 99 empty bands) and 30 min (150 empty bands) on 16 vCPUs (AMD EPYC).", "Together these used 9.9 vCPU-hours."]}}